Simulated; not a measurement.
{"formula": "AgSbSe", "space_group": "Pnma", "property": "relaxed structure and formation energy", "method": {"name": "r²SCAN+rVV10", "program": "dft", "known_error": "On compounds with a large volume per atom in our tests, it missed measured formation enthalpies by 0.06 eV per atom and volumes by 1.7% on average. Its competing phases and elements may have used any of our builds. Put on one zero, their energies agreed within 0.13 meV per atom in nine of ten, but about one magnetic run in fifty ended in another state."}, "notes": ["A learned potential took the relaxation's first steps, and DFT finished it. No distortion of lower symmetry was looked for, except any that an order of spins or orbitals brings, so the crystal may be unstable against one.", "The values with spin–orbit coupling rest on a further run, with no atom moved. All the others leave it out.", "The hull is built from a list of measured and predicted phases of these elements, in the same method. Most of those were relaxed by a learned potential and then loosely by DFT, which in a few left the potential's cell as it was.", "In our tests the cohesive energies of 22 transition metals missed by 0.4 eV per atom on average, and a compound carries its elements' errors in proportion.", "The formation energy is relative to fcc Ag, rhombohedral Sb and trigonal Se.", "Our list of phases has no other structure of this formula, so none was compared.", "Its two gaps alone don't show whether spin–orbit coupling has inverted the bands.", "r²SCAN+rVV10 puts Cu's and Ag's filled d levels too high, so such a compound's gap is typically 0.6 to 1.1 eV too narrow, and can close."], "caution": "Some of these results are doubtful; see the notes after them.", "structure": {"cell": {"a": 12.704, "b": 4.295, "c": 6.351}, "sites": [["Ag", "4c", 0.1727, 0.25, 0.0499], ["Sb", "4c", 0.0175, 0.25, 0.3522], ["Se", "4c", 0.3332, 0.25, 0.3134]], "relaxed_in": "r²SCAN+rVV10", "before_relaxation": {"source": "a calculated one from the Alexandria database", "space_group": "Pnma", "cell": {"a": 12.921, "b": 4.402, "c": 6.425}, "sites": [["Ag", "4c", 0.1727, 0.25, 0.049], ["Sb", "4c", 0.0161, 0.25, 0.352], ["Se", "4c", 0.3328, 0.25, 0.3161]]}}, "values": {"formation_energy_eV_per_atom": -0.091, "energy_above_hull_meV_per_atom": 70, "cohesive_energy_eV_per_atom": 2.98, "band_gap_eV": 0.14, "gap_is_direct": false, "least_direct_gap_eV": 0.16, "density_g_per_cm3": 5.91, "volume_Å3_per_atom": 28.88, "magnetic_order": "none", "formation_energy_with_spin_orbit_eV_per_atom": -0.088, "band_gap_with_spin_orbit_eV": 0.07, "least_direct_gap_with_spin_orbit_eV": 0.08, "dimensions_of_bonding": 3, "is_polar": false, "nearest_neighbours_Å": {"Sb–Se": 2.57, "Ag–Se": 2.62}, "neighbours": {"Ag": "3 Se (2 at 2.62 and 1 at 2.64 Å) and 1 Sb at 2.75 Å [AgSe₃Sb tetrahedron, angles 96 to 113°]", "Sb": "1 Se at 2.57 Å, 1 Ag at 2.75 Å and 2 Sb at 2.89 Å", "Se": "1 Sb at 2.57 Å and 3 Ag (2 at 2.62 and 1 at 2.64 Å) [SeSbAg₃ tetrahedron, angles 105 to 116°]"}, "lowest_mixture_of_other_formulas": [{"formula": "Sb2Se3", "space_group": "Pnma", "share_of_atoms": 0.556, "formation_energy_eV_per_atom": -0.289, "structure_is_from": "the Materials Project"}, {"formula": "Ag", "share_of_atoms": 0.333}, {"formula": "Sb", "share_of_atoms": 0.111}], "energy_above_that_mixture_meV_per_atom": 70}, "notes_on_the_results": {"notes": ["With a gap as narrow as this crystal's, r²SCAN+rVV10 can put the wrong valley lowest, as it does in Ge.", "Through its 3 Se, Ag shares corners with 6 Ag (Ag–Se–Ag 110°). That count leaves out Sb.", "The relaxed crystal is itself among the listed phases, one built by analogy.", "No moments survive from a start with parallel spins.", "The band gap is indirect, from Γ to a point near k = (0, 0, 0.36). The least direct gap lies at Γ. Here k is in the reciprocal axes of the conventional cell."]}, "run_times": {"relaxation_and_ground_state": ["The learned potential PET-MAD, first guess at the structure, which DFT may not use (12 atoms): 62 s on 4 vCPUs (AMD EPYC).", "r²SCAN+rVV10 single point, 2 runs (12 atoms, spin-polarised): 7 s (24 k-points) and 10 s (32 k-points, light settings) on 16 vCPUs (AMD EPYC).", "r²SCAN+rVV10 single point, 3 runs (12 atoms): from 6 s (32 k-points) to 43 s (144 k-points) on 4 vCPUs, summing to 59 s.", "r²SCAN+rVV10 single point (12 atoms, 120 k-points): 3 s on one H100 GPU.", "r²SCAN+rVV10 relaxation (12 atoms, 60 k-points, 7 steps): 15 s on 16 vCPUs (AMD EPYC).", "r²SCAN+rVV10 single point with band energies (12 atoms, 64 k-points, bands at 100 k-points): 42 s on 16 vCPUs (Intel Xeon).", "r²SCAN+rVV10 single point with band energies (12 atoms, 64 k-points, bands at 15 k-points): 10 s on 4 vCPUs (Intel Xeon 6975P-C).", "r²SCAN+rVV10+SOC single point with band energies (12 atoms, 32 k-points, bands at 12 k-points): 33 s on 4 vCPUs (AMD EPYC 9R45).", "r²SCAN+rVV10+SOC single point with band energies (12 atoms, 32 k-points, with a search for the band edges over many further k-points): 23 s on 16 vCPUs (AMD EPYC).", "Together these used 37 vCPU-minutes and 3 s of an H100."]}}